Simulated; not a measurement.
{"formula": "AgAu4Al", "space_group": "Cmmm", "property": "relaxed structure and formation energy", "method": {"name": "r²SCAN", "program": "dft", "known_error": "On alloys and other crystals with few anions or none in our tests, it missed measured formation enthalpies by 0.05 eV per atom and volumes by 1.5% on average. Its competing phases and elements may have used any of our builds. Put on one zero, their energies agreed within 0.13 meV per atom in nine of ten, but about one magnetic run in fifty ended in another state."}, "notes": ["The values with spin–orbit coupling rest on a further run, with no atom moved. All the others leave it out.", "The hull is built from a list of measured and predicted phases of these elements, in the same method. Most of those were relaxed by a learned potential and then loosely by DFT, which in a few left the potential's cell as it was.", "In our tests the cohesive energies of 22 transition metals missed by 0.4 eV per atom on average, and a compound carries its elements' errors in proportion.", "The states at the Fermi level are averaged over about 0.1 eV.", "A label such as Au1 counts that element's sites, in the structure's order.", "The formation energy is relative to fcc Ag, fcc Au and fcc Al.", "Our list of phases has no other structure of this formula, so none was compared."], "values": {"formation_energy_eV_per_atom": -0.173, "energy_above_hull_meV_per_atom": 23, "cohesive_energy_eV_per_atom": 3.53, "band_gap_eV": 0.0, "states_at_fermi_level_per_eV_per_atom": 0.3, "unenhanced_sommerfeld_coefficient_mJ_per_K2_per_mol_of_atoms": 0.7, "density_g_per_cm3": 14.19, "volume_Å3_per_atom": 18.0, "magnetic_order": "none", "formation_energy_with_spin_orbit_eV_per_atom": -0.175, "band_gap_with_spin_orbit_eV": 0.0, "states_at_fermi_level_with_spin_orbit_per_eV_per_atom": 0.3, "dimensions_of_bonding": 3, "is_polar": false, "nearest_neighbours_Å": {"Au–Al": 2.57, "Ag–Ag": 2.86, "Au–Au": 2.87}, "neighbours": {"Ag": "2 Ag at 2.86 Å and 10 Au at 2.88 to 3.03 Å [cuboctahedron]", "Au1 and Au2": "4 Al at 2.62 to 2.64 Å and 6 Au at 2.94 to 3.03 Å", "Au3 and Au5": "2 Al at 2.57 Å (112 to 113° apart), 2 Ag at 2.91 to 2.92 Å and 7 Au at 2.90 to 3.03 Å", "Au4": "6 Au (2 at 2.87, 2 at 2.90 and 2 at 2.92 Å) and 6 Ag (2 at 2.88 and 4 at 3.03 Å)", "Al": "8 Au (4 at 2.57, 2 at 2.62 and 2 at 2.64 Å) [cube]"}, "shortest_distances_of_other_pairs_Å": {"Al–Al": 3.05}, "lowest_mixture_of_other_formulas": [{"formula": "Au8Al3", "space_group": "R-3c", "share_of_atoms": 0.458, "formation_energy_eV_per_atom": -0.274, "structure_is_from": "the Materials Project"}, {"formula": "AgAu", "space_group": "P4/mmm", "share_of_atoms": 0.333, "formation_energy_eV_per_atom": -0.079, "structure_is_by_analogy": true}, {"formula": "Au4Al", "space_group": "P2_13", "share_of_atoms": 0.208, "formation_energy_eV_per_atom": -0.212, "structure_is_from": "the Materials Project"}], "energy_above_that_mixture_meV_per_atom": 23}, "structure": {"cell": {"a": 4.271, "b": 23.513, "c": 4.301}, "sites": [["Ag", "4i", 0, 0.2905, 0], ["Au", "2a", 0, 0, 0], ["Au", "2c", 0.5, 0, 0.5], ["Au", "4i", 0, 0.1251, 0], ["Au", "4j", 0, 0.2091, 0.5], ["Au", "4j", 0, 0.3741, 0.5], ["Al", "4j", 0, 0.0649, 0.5]], "relaxed_in": "r²SCAN", "before_relaxation": {"source": "a calculated one from the Alexandria database", "space_group": "Cmmm", "cell": {"a": 4.249, "b": 24.583, "c": 4.25}, "sites": [["Ag", "4i", 0, 0.2907, 0], ["Au", "2a", 0, 0, 0], ["Au", "2c", 0.5, 0, 0.5], ["Au", "4i", 0, 0.1256, 0], ["Au", "4j", 0, 0.2092, 0.5], ["Au", "4j", 0, 0.374, 0.5], ["Al", "4j", 0, 0.0654, 0.5]]}}, "notes_on_the_results": {"notes": ["DFT reaches this structure both by itself and after a learned potential has taken the relaxation's first steps. No distortion of lower symmetry was looked for, except any that an order of spins or orbitals brings, so the crystal may be unstable against one.", "No lower state came from starting with parallel spins."]}, "run_times": {"relaxation_and_ground_state": ["The learned potential PET-MAD, first guess at the structure, which DFT may not use (12 atoms): 14 s on 4 vCPUs (AMD EPYC).", "r²SCAN single point, 3 runs (12 atoms): from 10 s (60 k-points, spin-polarised) to 13 s (243 k-points, light settings) on 4 vCPUs (AMD EPYC), summing to 35 s.", "r²SCAN single point, 3 runs (12 atoms): from 6 s to 13 s (both of those: 243 k-points, spin-polarised, light settings) on 16 vCPUs (AMD EPYC), summing to 26 s.", "r²SCAN relaxation, 4 runs (12 atoms): from 10 s (243 k-points, 9 steps) to 27 s (243 k-points, 7 steps) on 16 vCPUs, summing to 70 s.", "r²SCAN relaxation (12 atoms, 80 k-points, 6 steps): 14 s on 4 vCPUs (AMD EPYC).", "r²SCAN single point with band energies (12 atoms, 243 k-points, bands at 198 k-points): 31 s on 16 vCPUs (Intel Xeon).", "r²SCAN single point with density of states (12 atoms, 100 k-points, 800-point k-mesh for the density of states): 7 s on 16 vCPUs (AMD EPYC).", "r²SCAN+SOC single point with density of states (12 atoms, 100 k-points, 800-point k-mesh for the density of states): 25 s on 16 vCPUs (AMD EPYC).", "Together these used 47 vCPU-minutes."]}}